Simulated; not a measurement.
{"fragment": "Si3H8", "formula": "Si3H8", "face": "Mo₅Si₃(110)", "about": "Part of a network of reactions for the thermal atomic layer deposition of Mo5Si3 on itself. The slab was cut from the crystal at rev-vdW-DF2's lattice (a = 9.661, c = 4.905 Å), and is 6.8 Å thick, with its lowest 39% of atoms held and Si outermost. In rev-vdW-DF2 it had the lowest surface energy of 18 endings of 3 low-index faces that aren't polar, each in its smallest cell, at chemical potentials midway between those of the film's equilibria with its two neighbouring solids. In rev-vdW-DF2's tests of this slab with Cl, CO and an adatom, a finer k-mesh than the energies' moved an energy of adsorption by up to 0.01 eV (0.7%), a wider cell (where the site was the same) by 0.010 eV (0.5%), and more held layers by 0.11 eV (5.8%), where the percentages are of those energies' mean size.", "method": "Plane-wave PAW DFT. rev-vdW-DF2 made the structures and vibrations, from starts that learned potentials proposed, and r²SCAN+rVV10, optB88-vdW and RPBE are single points on those structures. optB88-vdW is close kin to rev-vdW-DF2, so their agreement shows little, and RPBE has no dispersion, so it binds large fragments too weakly. A star marks what is adsorbed. Each fragment is alone in its cell on a clean face, where a film that grows is crowded and rough. Energies are electronic, with no zero-point energy unless they say so. The slab is Mo30Si24, with its lowest 21 atoms held, in a cell of 1.01 nm² by 25 Å, with a dipole correction. Its k-mesh is 2×2 shifted for structures and 3×3 for energies, which are extrapolated from a Gaussian smearing of 0.2 eV. Each energy had a search for lower electronic states. rev-vdW-DF2's also tested for a magnet, and the other methods have spin only where it found one. Free molecules and solids were relaxed in rev-vdW-DF2 too, in cells and meshes of their own, and each method has one cutoff for them and the slab. Atoms count as bonded within 1.22 times the sum of their covalent radii plus 0.1 Å, and hollows of different stacking aren't told apart. Wavenumbers are with the slab held still, so by the reduced mass the stretch of a bond to one of its atoms is too low, by up to about half where that atom is much the lighter.", "search": "The learned potential PET-MAD relaxed 112 starts, which were made by bringing the free molecule down onto the face, and as that could put its centre on the slab, 48 more that were docked. It then tried 64 changes to the lowest. Another learned potential relaxed 144 more starts. DFT relaxed 3 of the proposed structures.", "known_errors": ["Against 9 binding energies of H, O and small molecules on Ru, Rh and Ir, derived from measurements, the mean absolute error was 0.33 eV (29% of the mean size) in rev-vdW-DF2, 0.49 (43%) in r²SCAN+rVV10, 0.33 (29%) in optB88-vdW and 0.29 (25%) in RPBE. In rev-vdW-DF2, all of them were too strong. RPBE's error is mostly that of NH₃ and two alkanes, which it binds too weakly or not at all. In rev-vdW-DF2, 7 differences between them of over 0.2 eV (0.61 on average) were 25% off, and 100% had the right sign. So rev-vdW-DF2 missed our pass mark (0.2 eV and 25%, with differences under 50% off and 85% right in sign). Trends between faces are barely tested. No measured case had a halogen, a precursor or a large ligand, or was on Mo or a compound.", "A random 75 early fragments were searched again, about three times as hard and from another seed. In rev-vdW-DF2 that found a state over 0.1 eV lower (3% of a mean formation energy) in 6 of them, by at most 0.8 eV. The larger ones among them had had about 50 to 65 starts on PET-MAD, where later ones have 112."], "first_starts_that_became_something_else_on_PET-MAD": {"SiH3SiH2SiH2* + H*": 56, "SiH3SiHSiH3* + H*": 17, "SiH3SiHSiH2* + 2 H*": 7, "SiH2SiH2SiH2* + 2 H*": 6}, "outcome": "No minimum was found in which it stays whole. In rev-vdW-DF2 the lowest of its starts relaxed to SiH2SiH2SiH2* + 2 H*.", "run_times": ["a search for a fragment's poses with the learned potential PET-MAD (65 atoms): 740 s on 16 vCPUs (Intel Xeon).", "relaxations with a learned potential, and not DFT (65 atoms): 15 s on one shared H100.", "rev-vdW-DF2 relaxation of a slab, 4 runs (54 to 65 atoms): 20 to 680 s each on 16 vCPUs (AMD EPYC, Intel Xeon).", "rev-vdW-DF2 single point on a slab, with a search for lower electronic states, 2 runs (54 atoms): 17 to 108 s each on 16 vCPUs (AMD EPYC, Intel Xeon).", "r²SCAN+rVV10 single point on a slab, with a search for lower electronic states (54 atoms): 51 s on 16 vCPUs (AMD EPYC).", "optB88-vdW single point on a slab, with a search for lower electronic states (54 atoms): 41 s on 16 vCPUs (Intel Xeon).", "RPBE single point on a slab, with a search for lower electronic states (54 atoms): 41 s on 16 vCPUs (Intel Xeon)."]}